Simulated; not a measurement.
{"formula": "KAgCl2", "space_group": "Cmcm", "property": "refractive index and optical absorption", "method": {"name": "r²SCAN+rVV10 by independent particles, moved to HSE06's gap, without excitons, local fields, phonons or spin–orbit coupling", "program": "dft", "known_error": "In our tests on 54 crystals with direct gaps over 1.2 eV, it missed the refractive index measured below the gap by 3% on average, while Abbe numbers were about a quarter too high, and absorption near the edge was often only half the measured."}, "notes": ["The onsets share the error of HSE06's gap. In our tests on 80 compounds of Cu or Ag, HSE06 missed the measured gap by 0.35 eV on average, and was usually too narrow.", "The remaining notes are on the crystal's structure and ground state.", "r²SCAN+rVV10 puts Cu's and Ag's filled d levels too high, so such a compound's gap is typically 1 to 2 eV too narrow, and can close."], "structure": {"cell": {"a": 4.237, "b": 14.187, "c": 7.11}, "sites": [["K", "4c", 0, 0.393, 0.25], ["Ag", "4c", 0, 0.1349, 0.25], ["Cl", "4a", 0, 0, 0], ["Cl", "4c", 0, 0.7323, 0.25]], "relaxed_in": "r²SCAN+rVV10", "starting_structure": "a calculated one, made by putting other elements into a structure from the Materials Project or the Crystallography Open Database and relaxing it with the learned potential PET-OMat"}, "values": {"refractive_index_at_long_wavelengths": 1.74, "electronic_permittivity": 3.03, "refractive_index_at_589_nm": 1.77, "refractive_index_at_589_nm_by_polarisation": {"along a": 1.77, "along b": 1.8, "along c": 1.75}, "birefringence_at_long_wavelengths": 0.045, "birefringence_at_589_nm": 0.046, "abbe_number": 30, "onset_of_direct_absorption_at_1_per_μm_eV": 3.82, "onset_above_band_gap_eV": 0.21, "onset_of_direct_absorption_at_10_per_μm_eV": 5.3, "direct_absorption_at_589_nm_per_μm": 0, "efficiency_of_an_ideal_solar_cell_0.5_μm_thick_by_direct_absorption_percent": 0.2}, "ground_state": {"method": "r²SCAN+rVV10", "program": "dft", "energy_above_hull_meV_per_atom": 34, "magnetic_order": "none"}, "notes_on_the_results": {"notes": ["Every transition is moved up by 1.01 eV, which makes the least direct gap 3.79 eV, as in HSE06. The band gap in HSE06 is 3.61 eV, and without phonons nothing is absorbed between the two.", "The transition across r²SCAN+rVV10's least direct gap, at Γ, is allowed: its Kane energy 2|p|²/m is 1.60 eV, as a mean over polarisations (2.5 along a, 0.00 along b and 2.3 along c). That is summed over the 2 transitions within about 0.03 eV of the lowest.", "Some polarisation reaches 1 per μm at 3.79 eV, and at 4.14 eV all of them do, a spread of 0.34 eV. By axis, it is first reached at 3.82 eV along a, 4.14 eV along b and 3.79 eV along c.", "Up to 11 eV, the mean ε₂, smoothed by 0.1 eV, has peaks of 1.2 at 5.8 eV and 4.4 at 9.4 eV.", "The remaining notes are on the crystal's structure and ground state.", "Another structure of this formula, one from Alexandria in space group P2_1/c, lies 18 meV per atom below the crystal."]}, "run_times": {"this_property": ["HSE06 single point (8 atoms, 48 k-points): 19 s on 16 vCPUs (Intel Xeon).", "r²SCAN+rVV10 single point with independent-particle optics (8 atoms, 80 k-points, 81 bands, k·p interpolation between the k-points): 52 s on 4 vCPUs (Intel Xeon).", "r²SCAN+rVV10 single point with independent-particle optics (8 atoms, 80 k-points, 1 k-point for the optics, 18 empty bands): 29 s on 4 vCPUs (Intel Xeon).", "Together these used 10 vCPU-minutes."]}}